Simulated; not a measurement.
{"formula": "GaAlO3", "space_group": "R32", "property": "point defect", "of": {"defect": "Mg on Ga's site"}, "method": {"name": "HSE06 supercell at one k-point, with the atoms relaxed from where r²SCAN left them after a search in PBEsol, and corrected for its size, with r²SCAN's changes of energy in a larger supercell of 190 atoms", "program": "VASP 6.6.1, with our DFT code for the band gap and the permittivities, and pydefect 0.10.1 for the correction", "known_error": "Only two deep acceptors' levels were checked, which were 0.06 and 0.13 eV deeper than measured; it binds localised holes less deeply than our study in r²SCAN, by up to 2 eV in the widest gaps; those tests had no larger supercell and no relaxation in the hybrid."}, "notes": ["Charges from +1 to −1 were calculated, in a supercell of 80 atoms whose images lie 9.8 Å apart. There, at one mean-value k-point, away from Γ, VASP relaxed 14 defect structures with PBEsol, and then, with r²SCAN, the best at each charge that the defect held. A relaxation stops, often at its first step in the second functional, once it is predicted to gain under 4 meV more in the first or 8 meV in the second, and that gain is counted. One that runs out of steps may have up to 50 meV left. The size correction (after Kumagai and Oba) uses a static permittivity of 10.7 to 14.9 by axis.", "This Mg has no valence electron left to give once the defect's charge is −1, so at +1 the further holes are on the host's atoms, some of which may have formed a new bond. Only the nearest neighbours are listed, so longer bonds may be left out.", "The remaining notes are on the crystal's structure and ground state.", "The gap in r²SCAN is typically 20 to 30% too narrow, by our tests."], "caution": "Some of these results are doubtful; see the notes after them.", "values": {"host_band_gap_eV": 6.03, "stable_charges": [1, 0, -1], "further_charges_may_be_stable": true, "transition_levels": [{"charges": "+1/0", "above_valence_band_eV": 0.64, "below_conduction_band_eV": 5.39}, {"charges": "0/-1", "above_valence_band_eV": 0.65, "below_conduction_band_eV": 5.39}], "capture_of_a_carrier": {"charge_before": 0, "captures": "electron", "zero_phonon_line_eV": 5.39, "relaxation_energy_eV": 1.38, "mean_phonon_energy_meV": 67, "huang_rhys_factor": 20.6, "classical_barrier_to_nonradiative_capture_eV": 2.91, "emission_peak_if_radiative_eV": 4.01, "emission_width_at_300_K_eV": 0.77}}, "structure": {"cell": {"a": 4.876, "c": 13.212}, "sites": [["Ga", "6c", 0, 0, 0.1043], ["Al", "6c", 0, 0, 0.3971], ["O", "9d", 0.3165, 0, 0], ["O", "9e", 0.7055, 0, 0.5]], "relaxed_in": "r²SCAN", "starting_structure": "an ordered model of a disordered alloy, made by putting other elements into a structure from the Materials Project or the Crystallography Open Database and relaxing it with the learned potential PET-OMat"}, "ground_state": {"method": "r²SCAN", "program": "our DFT code", "energy_above_hull_meV_per_atom": 20, "magnetic_order": "none"}, "notes_on_the_results": {"notes": ["VASP then relaxed the perfect cell and three of the defect's structures in HSE06, on the same lattice. The perfect cell's atoms hardly moved. The valence-band top is the perfect cell's highest level, moved by r²SCAN's step from its k-point to the true top. The gap of 6.03 eV is HSE06's by our DFT code on r²SCAN's structure, plus the 0.01 eV by which relaxing widened it at the cell's k-point.", "With r²SCAN, VASP also relaxed the states that are stable or nearly so in a larger supercell, of 190 atoms whose images lie 13.0 Å apart, and corrected them likewise. That changed their energies by +0.07 eV at +1, −0.01 eV at 0 and −0.02 eV at −1. HSE06 wasn't run in that cell, and its energies at those charges are given the same changes.", "As the Fermi level rises through the gap, the defect's charge goes from +1 to 0, then −1. (+1/0) lies 0.64 eV above the valence-band top and 5.39 eV below the conduction-band bottom. (0/−1) lies 0.65 eV above the valence-band top and 5.39 eV below the conduction-band bottom.", "Counting from the valence-band top, the study from r²SCAN's energies, in HSE06's gap of 6.02 eV on r²SCAN's structure, has (0/−1) at 1.33 eV. That study's energy at a charge of 0 isn't plain r²SCAN's, whose self-interaction tends to spread a carrier. The trapped hole's energy is taken from its orbital, as calculated in the same structure without that carrier.", "At a charge of −1, it has 6 O at 1.97 to 2.12 Å, where Ga had 6 O at 1.91 to 2.07 Å. At a charge of 0, with one unpaired electron and 73% of the atoms' spin on one O, it has 6 O at 1.92 to 2.32 Å, where Ga had 6 O at 1.91 to 2.07 Å. At a charge of +1, it has 6 O at 1.88 to 2.24 Å, where Ga had 6 O at 1.91 to 2.07 Å, and one O atom has moved 0.9 Å off its site.", "The defect's own relaxation in HSE06 gained 0.03 eV at +1, 0.01 eV at 0 and 0.01 eV at −1. With self-interaction taken out, the study in r²SCAN traps a hole 1.33 eV from the valence-band top, at a charge of 0. Methods can differ by half an eV or more on such a carrier, even on one structure.", "At a charge of 0 the defect can capture an electron from the conduction-band bottom, which frees 5.39 eV. The atoms then move, by 1.9 amu^½ Å in mass-weighted distance, and give 1.38 eV to phonons, so the emission peaks at 4.01 eV. Of that relaxation, 0.40 eV is the correction for the cell's size, mostly for the ions' polarisation beyond it. The motion and its forces are only those within the cell. By the forces that set off that motion, the phonons' mean energy is 67 meV, and so the Huang–Rhys factor is 21. That makes the band 0.71 eV wide at half its height in the cold, and 0.77 eV at 300 K. The two states' parabolas cross 2.9 eV up, which is the classical barrier to capture without light. Any error in HSE06's gap passes into these energies. Stiff modes rule the phonons' mean energy, so the Huang–Rhys factor is a lower bound. In our one test, HSE06 put the emission of C in GaN 0.6 eV too low.", "No starting structure put a second hole into the first one's distortion, so a state with two may lie lower than any here, which would deepen its level or add one.", "The charge 0 is stable by only 0.01 eV, which is within this method's error, so it may not be stable at all. In the study in r²SCAN, the last hole at a charge of +1 is bound hardly more deeply, if at all, than one that traps itself in the perfect crystal, which gains 0.76 eV with its self-interaction avoided. So it may belong or pass to the host, and that charge may not be stable. HSE06 often makes so wide a gap too narrow, by a few tenths of an eV or, in the widest, by over 2 eV, so levels may lie further from one edge or both than is given, and one just inside the true gap may be missed."]}, "run_times": {"this_property": ["Our DFT code, r²SCAN single point (10 atoms, 100 k-points): 5 s on 4 vCPUs (AMD EPYC).", "Our DFT code, HSE06 single point with band energies (10 atoms, 4×4×4 k-mesh, bands at 3 k-points): 18 s on 16 vCPUs (AMD EPYC).", "Our DFT code, r²SCAN single point with band energies (10 atoms, 6×6×6 k-mesh, bands at 4 k-points): 8 s on 4 vCPUs (AMD EPYC).", "Our DFT code, r²SCAN DFPT Γ-point phonons, permittivity and Born charges with their ground state (10 atoms, 100 k-points, further k-points of its own for the field's response): 11 s on 16 vCPUs (AMD EPYC).", "pydefect, finite-size charge corrections, 26 runs: 1 to 4 s each on 4 vCPUs (AMD EPYC), summing to 59 s.", "Its runs, timed or not, include those on the perfect crystal, and the semilocal search for the defect's structures."]}}